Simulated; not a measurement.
{"formula": "Zr2Ni3", "space_group": "Cmce", "property": "relaxed structure and formation energy", "method": {"name": "r²SCAN", "program": "dft", "known_error": "On alloys and other crystals with few anions or none in our tests, it missed measured formation enthalpies by 0.05 eV per atom and volumes by 1.5% on average. Its competing phases and elements may have used any of our builds. Put on one zero, their energies agreed within 0.13 meV per atom in nine of ten, but about one magnetic run in fifty ended in another state."}, "notes": ["A learned potential took the relaxation's first steps, and DFT finished it. No distortion of lower symmetry was looked for, except any that an order of spins or orbitals brings, so the crystal may be unstable against one.", "The hull is built from a list of measured and predicted phases of these elements, in the same method. Most of those were relaxed by a learned potential and then loosely by DFT, which in a few left the potential's cell as it was.", "In our tests the cohesive energies of 22 transition metals missed by 0.4 eV per atom on average, and a compound carries its elements' errors in proportion.", "The states at the Fermi level are averaged over about 0.1 eV.", "A label such as Ni1 counts that element's sites, in the structure's order.", "The formation energy is relative to ω-Zr (lower in r²SCAN than its usual form) and ferromagnetic fcc Ni."], "values": {"formation_energy_eV_per_atom": -0.372, "energy_above_hull_meV_per_atom": 78, "cohesive_energy_eV_per_atom": 5.44, "band_gap_eV": 0.0, "states_at_fermi_level_per_eV_per_atom": 1.02, "unenhanced_sommerfeld_coefficient_mJ_per_K2_per_mol_of_atoms": 2.41, "density_g_per_cm3": 7.84, "volume_Å3_per_atom": 15.18, "magnetic_order": "none", "dimensions_of_bonding": 3, "is_polar": false, "nearest_neighbours_Å": {"Ni–Ni": 2.34, "Zr–Ni": 2.63}, "neighbours": {"Zr": "10 Ni at 2.63 to 3.19 Å and 5 Zr (1 at 3.08, 2 at 3.24 and 2 at 3.30 Å)", "Ni1": "4 Ni at 2.34 Å and 8 Zr (4 at 2.92, 2 at 2.99 and 2 at 3.19 Å) [icosahedron]", "Ni2": "4 Ni (2 at 2.34 and 2 at 2.48 Å) and 6 Zr (2 at 2.63, 2 at 2.77 and 2 at 2.84 Å)"}, "lowest_mixture_of_other_formulas": [{"formula": "ZrNi", "space_group": "Cmcm", "share_of_atoms": 0.6, "formation_energy_eV_per_atom": -0.456, "structure_is_from": "the Materials Project"}, {"formula": "ZrNi3", "space_group": "P6_3/mmc", "share_of_atoms": 0.4, "formation_energy_eV_per_atom": -0.441, "structure_is_from": "the Materials Project"}], "energy_above_that_mixture_meV_per_atom": 78}, "measured": ["Measured on Ni60Zr40 (amorphous): density 7.81 g/cm³."], "structure": {"cell": {"a": 4.95, "b": 8.541, "c": 7.181}, "sites": [["Zr", "8f", 0, 0.1602, 0.4015], ["Ni", "4a", 0, 0, 0], ["Ni", "8e", 0.25, 0.3998, 0.25]], "relaxed_in": "r²SCAN", "before_relaxation": {"source": "a calculated one from the Alexandria database", "space_group": "Cmce", "cell": {"a": 4.974, "b": 8.616, "c": 7.262}, "sites": [["Zr", "8f", 0, 0.1597, 0.4016], ["Ni", "4a", 0, 0, 0], ["Ni", "8e", 0.25, 0.3994, 0.25]]}}, "notes_on_the_results": {"notes": ["Another structure of this formula, one from Alexandria in space group Fdd2, lies 24 meV per atom below the crystal. That structure has a formation energy of −0.396 eV per atom and 15.0 Å³ per atom, and is listed with 10 atoms in its primitive cell. On its own mesh of k-points, that structure's gap is zero in r²SCAN.", "No lower state came from starting with parallel or opposed spins. The first, coarse run had moments, which died in the relaxation."]}, "run_times": {"relaxation_and_ground_state": ["The learned potential PET-OMat, first guess at the structure, which DFT may not use (10 atoms): 11 s on 4 vCPUs (AMD EPYC).", "r²SCAN single point, 12 runs (10 atoms): from 8 s (240 k-points, light settings) to 41 s (245 k-points, spin-polarised, light settings) on 4 vCPUs (Intel Xeon), summing to 3.9 min.", "r²SCAN single point, 8 runs (spin-polarised, light settings): from 14 s (10 atoms, 245 k-points) to 55 s (20 atoms, 120 k-points) on 16 vCPUs (Intel Xeon), summing to 3.7 min.", "r²SCAN relaxation, 2 runs (10 atoms, 288 k-points, spin-polarised, 5 steps): 25 to 30 s each on 16 vCPUs (Intel Xeon).", "r²SCAN single point with band energies (10 atoms, 288 k-points, bands at 254 k-points): 21 s on 16 vCPUs (Intel Xeon).", "Together these used 96 vCPU-minutes."]}}